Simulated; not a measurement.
{"formula": "ZrCo2SiC", "space_group": "Cmcm", "property": "orbital make-up of the electronic states", "method": {"name": "r²SCAN, with Löwdin's projections of the states", "program": "our DFT code", "known_error": "In our tests on 61 crystals, our DFT code and VASP agreed within 0.05 eV on a centre and 1 point on a share nine times in ten, but another choice of orbitals often changes a share by 10 to 60% of itself, and typically moves a centre by 0.1 eV, or by 0.3 for an early metal's d and 0.7 for a metal's p."}, "notes": ["Our DFT code projects the states on free atoms' orbitals, made orthogonal by Löwdin's method, and our own script averages over energy, so counts and shares are approximate.", "A shell's centre is the mean energy of the middle 80% of its filled states, over all its element's atoms, and its marks are the means around their 10% and 90% points. Its count includes its share of the bonds, so a formally empty shell has one too.", "Energies are from the Fermi level, and states are counted down to −12 eV, or −17 for Zr 4d, Si 3p and C 2p. A shell may have gaps between its marks, so its centre is a mean and needn't be a level. Weight in a distant band can pull a mark far out, and the centre too.", "Densities of states are of both spins, and are converged to about 5%, except beside narrow peaks and in dips. Those at the Fermi level are averaged over about 0.1 eV, so beside a steep edge they take in its tail.", "The rest of the states lies in shells that aren't named, such as most elements' outer s, or in no orbital, as between the atoms. Most metals' empty p shells aren't projected on, so their neighbours' counts and shares take in part of that weight.", "The remaining notes are on the crystal's structure and ground state.", "r²SCAN puts the magnetic metals Cr, Fe and Co too low in energy beside many of their compounds, so one that has been made can seem unstable, most of all where that element is among its competing phases.", "r²SCAN can give a metal moments that are too large, or that the real one lacks, and can choose the wrong order."], "values": {"filled_shells": {"Zr 4d": {"electrons_per_atom": 3.0, "centre_eV": -3.24, "lower_mark_eV": null, "upper_mark_eV": -0.5}, "Co 3d": {"electrons_per_atom": 7.8, "centre_eV": -2.65, "lower_mark_eV": -5.0, "upper_mark_eV": -0.9}, "Si 3p": {"electrons_per_atom": 3.0, "centre_eV": -4.33, "lower_mark_eV": -6.4, "upper_mark_eV": -1.9}, "C 2p": {"electrons_per_atom": 3.3, "centre_eV": -4.59, "lower_mark_eV": -6.1, "upper_mark_eV": -1.9}}, "states_at_the_fermi_level_per_eV_per_atom": 0.29, "mean_states_per_eV_per_atom_in_ranges_from_the_fermi_level": {"−1.5 to 0 eV": 0.71, "−0.3 to 0 eV": 0.37, "0 to 0.3 eV": 0.35, "0 to 1.5 eV": 0.52}, "shares_at_the_fermi_level_percent": {"Co 3d": 48, "Zr 4d": 38, "Si 3p": 5, "C 2p": 4, "the rest": 4}, "states_at_the_fermi_level_per_eV_per_atom_of_its_element": {"Zr 4d": 0.55, "Co 3d": 0.34, "Si 3p": 0.075, "C 2p": 0.063}}, "structure": {"cell": {"a": 3.506, "b": 10.456, "c": 6.558}, "sites": [["Zr", "4c", 0, 0.4591, 0.25], ["Co", "8f", 0, 0.1656, 0.0583], ["Si", "4c", 0, 0.7343, 0.25], ["C", "4a", 0, 0, 0]], "relaxed_in": "r²SCAN", "starting_structure": "a calculated one, made by putting other elements into a structure from the Materials Project or the Crystallography Open Database and relaxing it with the learned potential PET-OMat"}, "ground_state": {"method": "r²SCAN", "program": "our DFT code", "energy_above_hull_meV_per_atom": 46, "magnetic_order": "antiferromagnetic"}, "notes_on_the_results": {"notes": ["Part of Zr 4d lies far down, among the s bands, which pull its lower mark down to −8.8 eV, so that isn't given as a value.", "Within 1.5 eV of the Fermi level the density of states, per eV and atom and averaged over about 0.1 eV, is highest (1.13) at −1.25 eV. Within 1.5 eV of the Fermi level it is lowest (0.27) at +0.05 eV."]}, "run_times": {"this_property": ["Our DFT code, r²SCAN single point with density of states (20 atoms, 240 k-points, 1,330-point k-mesh for the density of states, spin-polarised): 2.3 min on 16 vCPUs (AMD EPYC)."]}}